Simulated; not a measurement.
{"formula": "W5MnIr6", "space_group": "Immm", "property": "relaxed structure and formation energy", "method": {"name": "r²SCAN", "program": "dft", "known_error": "On magnetic metals in our tests, it missed measured formation enthalpies by 0.08 eV per atom and volumes by 2% on average. Its competing phases and elements may have used any of our builds. Put on one zero, their energies agreed within 0.13 meV per atom in nine of ten, but about one magnetic run in fifty ended in another state."}, "notes": ["A learned potential took the relaxation's first steps, and DFT finished it. No distortion of lower symmetry was looked for, except any that an order of spins or orbitals brings, so the crystal may be unstable against one.", "The values with spin–orbit coupling rest on a further run, with no atom moved and the spins started along c. All the others leave it out.", "The hull is built from a list of measured and predicted phases of these elements, in the same method. Most of those were relaxed by a learned potential and then loosely by DFT, which in a few left the potential's cell as it was.", "In our tests the cohesive energies of 22 transition metals missed by 0.4 eV per atom on average, and a compound carries its elements' errors in proportion.", "The states at the Fermi level are averaged over about 0.1 eV.", "A label such as W1 counts that element's sites, in the structure's order.", "The formation energy is relative to bcc W, antiferromagnetic δ-Mn (lower in r²SCAN than its usual form) and fcc Ir.", "Our list of phases has no other structure of this formula, so none was compared.", "r²SCAN can give a metal moments that are too large, or that the real one lacks, and can choose the wrong order."], "values": {"formation_energy_eV_per_atom": -0.28, "energy_above_hull_meV_per_atom": 49, "cohesive_energy_eV_per_atom": 7.43, "band_gap_eV": 0.0, "states_at_fermi_level_per_eV_per_atom": 0.42, "unenhanced_sommerfeld_coefficient_mJ_per_K2_per_mol_of_atoms": 0.99, "density_g_per_cm3": 19.98, "volume_Å3_per_atom": 14.73, "magnetic_order": "antiferromagnetic", "kind_of_order_is_decided_in_this_method": true, "net_moment_μB_per_formula_unit": 0.0, "formation_energy_with_spin_orbit_eV_per_atom": -0.272, "band_gap_with_spin_orbit_eV": 0.0, "states_at_fermi_level_with_spin_orbit_per_eV_per_atom": 0.45, "dimensions_of_bonding": 3, "is_polar": false, "nearest_neighbours_Å": {"W–Ir": 2.71, "W–W": 2.73, "Mn–Ir": 2.74}, "neighbours": {"W1": "8 Ir at 2.75 Å and 4 W at 2.77 Å [cuboctahedron]", "W2": "8 Ir (2 at 2.71, 4 at 2.75 and 2 at 2.77 Å), 2 W at 2.73 Å and 2 Mn at 2.79 Å [cuboctahedron]", "W3": "4 W (2 at 2.73 and 2 at 2.77 Å) and 8 Ir (2 at 2.73 and 6 at 2.75 Å) [cuboctahedron]", "Mn": "8 Ir (4 at 2.74 and 4 at 2.75 Å) and 4 W at 2.79 Å [cuboctahedron]", "Ir1": "2 Mn at 2.74 Å, 6 W (4 at 2.75 and 2 at 2.77 Å) and 4 Ir at 2.77 Å [cuboctahedron]", "Ir2": "7 W (1 at 2.71, 1 at 2.73 and 5 at 2.75 Å), 1 Mn at 2.75 Å and 4 Ir (2 at 2.76 and 2 at 2.77 Å) [cuboctahedron]"}, "shortest_distances_of_other_pairs_Å": {"Mn–Mn": 3.91}, "lowest_mixture_of_other_formulas": [{"formula": "WIr", "space_group": "Pmma", "share_of_atoms": 0.833, "formation_energy_eV_per_atom": -0.301, "structure_is_from": "the Materials Project"}, {"formula": "MnIr", "space_group": "P4/mmm", "share_of_atoms": 0.167, "formation_energy_eV_per_atom": -0.471, "structure_is_by_analogy": true}], "energy_above_that_mixture_meV_per_atom": 49}, "structure": {"cell": {"a": 3.915, "b": 7.711, "c": 11.713}, "sites": [["W", "2a", 0, 0, 0], ["W", "4i", 0, 0, 0.3301], ["W", "4j", 0.5, 0, 0.1674], ["Mn", "2d", 0.5, 0, 0.5], ["Ir", "4h", 0, 0.2492, 0.5], ["Ir", "8l", 0, 0.2501, 0.1671]], "relaxed_in": "r²SCAN", "before_relaxation": {"source": "a calculated one from the Alexandria database", "space_group": "Immm", "cell": {"a": 3.911, "b": 7.788, "c": 11.755}, "sites": [["W", "2a", 0, 0, 0], ["W", "4i", 0, 0, 0.3349], ["W", "4j", 0.5, 0, 0.1669], ["Mn", "2d", 0.5, 0, 0.5], ["Ir", "4h", 0, 0.2474, 0.5], ["Ir", "8l", 0, 0.2517, 0.1662]]}}, "run_times": {"relaxation_and_ground_state": ["The learned potential PET-OMat, first guess at the structure, which DFT may not use (12 atoms): 11 s on 4 vCPUs (AMD EPYC).", "r²SCAN single point (12 atoms, 48 k-points, spin-polarised): 14 s on 4 vCPUs (Intel Xeon).", "r²SCAN single point, 7 runs (spin-polarised): from 6 s (12 atoms, 288 k-points, light settings) to 42 s (24 atoms, 144 k-points, light settings) on 16 vCPUs, summing to 2.6 min.", "r²SCAN relaxation, 4 runs (spin-polarised): from 20 s (12 atoms, 540 k-points, 4 steps) to 50 s (24 atoms, 120 k-points, 5 steps) on 16 vCPUs, summing to 2.1 min.", "r²SCAN single point with band energies (24 atoms, 270 k-points, bands at 120 k-points, spin-polarised): 59 s on 16 vCPUs (AMD EPYC).", "r²SCAN single point with density of states (24 atoms, 48 k-points, 384-point k-mesh for the density of states, spin-polarised): 57 s on 16 vCPUs (Intel Xeon).", "r²SCAN+SOC single point with density of states (24 atoms, 48 k-points, 384-point k-mesh for the density of states): 91 s on 16 vCPUs (AMD EPYC).", "Together these used 2.2 vCPU-hours."]}}